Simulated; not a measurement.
{"formula": "MgZn17In", "space_group": "R3m", "property": "Bader charges", "method": {"name": "r²SCAN, with Bader's analysis of the density", "program": "our DFT code", "known_error": "In our tests on over 100 crystals, our DFT code's and VASP's mean charges of an element differed by 0.01 e in the median, and by about 0.3 e at most, in perchlorates, where our DFT code's match a calculation with all the electrons."}, "notes": ["Sites are numbered by element in the order of the structure's list, and are given only where an element's atoms differ by 0.05 e or more.", "A Bader charge is not an oxidation state: in a salt it's usually smaller, and in an alloy it also counts how the atoms share the space.", "Our own script averages the atoms' charges, and gives any maximum of the density on a bond between two like atoms of a non-metal or metalloid to those atoms.", "Electrons between the atoms, as in an electride, count as an atom's unless the density has a maximum there."], "caution": "The crystal's structure or ground state is in some doubt; see the notes after the results.", "values": {"mean_charges_e": {"Mg": 1.61, "Zn": -0.11, "In": 0.21}, "charges_of_unlike_sites_e": {"Zn1": -0.1, "Zn2": 0.04, "Zn3": -0.13, "Zn4": -0.15, "Zn5": -0.1, "Zn6": -0.1}, "mean_basin_volumes_Å3": {"Mg": 7.2, "Zn": 15.7, "In": 22.9}}, "structure": {"cell": {"a": 8.768, "c": 13.397}, "sites": [["Mg", "3a", 0, 0, 0.0187], ["Zn", "3a", 0, 0, 0.2429], ["Zn", "3a", 0, 0, 0.4373], ["Zn", "9b", 0.1666, 0.8334, 0.1683], ["Zn", "9b", 0.1683, 0.8317, 0.8294], ["Zn", "9b", 0.1663, 0.8337, 0.5201], ["Zn", "18c", 0.0233, 0.3587, 0.0036], ["In", "3a", 0, 0, 0.7313]], "relaxed_in": "r²SCAN", "starting_structure": "a calculated one from the Alexandria database"}, "ground_state": {"method": "r²SCAN", "program": "our DFT code", "energy_above_hull_meV_per_atom": 62, "magnetic_order": "none"}, "notes_on_the_results": {"notes": ["The remaining notes are on the crystal's structure and ground state.", "The crystal's relaxation moved far from the starting structure."]}, "run_times": {"this_property": ["Our DFT code, r²SCAN single point with Bader charges (19 atoms, 400 k-points): 21 s on 16 vCPUs (AMD EPYC)."]}}